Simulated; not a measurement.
{"formula": "Rb2MgSn", "space_group": "Cmcm", "property": "spin–orbit splittings at the band edges", "method": {"name": "r²SCAN with spin–orbit coupling", "program": "dft", "known_error": "In our tests on 11 semiconductors with no atom heavier than tellurium, r²SCAN's split-off energies were typically 5% under the measured ones (in Carrier and Wei, arXiv:cond-mat/0403409), while its gaps are usually too narrow, and its spin splittings have had only one test against measurement (Sakano et al., arXiv:1205.3005)."}, "notes": ["The bands, and so the gap, were made self-consistent with spin–orbit coupling, with no atom moved.", "The crystal has an inversion, which with time reversal keeps every level twofold, so no band's spins are split.", "Coordinates of k are in the reciprocal axes of the conventional cell."], "caution": "The crystal's structure or ground state is in some doubt; see the notes after the results.", "structure": {"cell": {"a": 11.533, "b": 8.977, "c": 6.695}, "sites": [["Rb", "8g", 0.1693, 0.3641, 0.25], ["Mg", "4a", 0, 0, 0], ["Sn", "4c", 0, 0.7519, 0.25]], "relaxed_in": "r²SCAN", "starting_structure": "a calculated one from the Open Quantum Materials Database"}, "values": {"r²SCAN_gap_without_the_coupling_eV": 0.42, "r²SCAN_gap_with_the_coupling_eV": 0.43, "valence_top_at": "zone-boundary point k = (1, 0, 0)", "conduction_bottom_at": "Γ", "valence_spin_splitting_meV": 0, "valence_spin_splitting_coefficient_α_eV_Å": 0, "conduction_spin_splitting_meV": 0, "conduction_spin_splitting_coefficient_α_eV_Å": 0}, "ground_state": {"method": "r²SCAN", "program": "dft", "energy_above_hull_meV_per_atom": 0, "magnetic_order": "none"}, "notes_on_the_results": {"notes": ["Without the coupling, neither edge is a threefold level that lies clear of the other bands, so no split-off energy is given.", "The remaining notes are on the crystal's structure and ground state.", "In r²SCAN, a gap as narrow as this crystal's is often half the real one, or less."]}, "run_times": {"this_property": ["r²SCAN+SOC single point with band energies (8 atoms, 48 k-points, with a search for the band edges over many further k-points): 8 s on 16 vCPUs (AMD EPYC)."]}}